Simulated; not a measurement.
{"formula": "Ca2CrHfO6", "space_group": "P2_1/c", "property": "magnetic ordering temperature, exchange couplings and magnons", "method": {"name": "r²SCAN+U (U = 1 eV on Cr) fit to collinear orders' energies, with a classical Monte Carlo", "program": "The DFT code and UppASD 6.0.2", "known_error": "On oxides and fluorides with a U it was mostly too low, and came within a quarter of the measured ordering temperature for 7 of 9 in our first test but only 1 of 11 in a second, where it gave 0.1 to 2 times the measured one, and it was far too high for a ferromagnetic iodide."}, "notes": ["The couplings are from the energies of collinear orders, with the relaxed crystal held. 18 runs were made, in cells of up to 40 atoms. The k-meshes have 45 to 90 points.", "The Curie–Weiss temperature is much rougher than an ordering temperature, and can have the wrong sign where couplings compete.", "A coupling's neighbours are the number of such pairs that an atom of its first site has, on average.", "With the same couplings, quantum spins S would have mean-field and Curie–Weiss temperatures (S + 1)/S times as large as these classical ones.", "With a U the couplings and magnons may still be too strong. Classical spins order too low, which can hide that in the temperature.", "The values leave out spin–orbit coupling.", "The remaining notes are on the crystal's structure and ground state.", "r²SCAN+U can choose the wrong magnetic order, or give one to a crystal that really has none."], "structure": {"cell": {"a": 5.425, "b": 5.566, "c": 9.377, "beta": 125}, "sites": [["Ca", "4e", 0.237, 0.0467, 0.7489], ["Cr", "2a", 0, 0, 0], ["Hf", "2d", 0.5, 0, 0.5], ["O", "4e", 0.1528, 0.2133, 0.4521], ["O", "4e", 0.2375, 0.6982, 0.4563], ["O", "4e", 0.3243, 0.0249, 0.2382]], "relaxed_in": "r²SCAN+U (U = 1 eV on Cr)", "starting_structure": "a calculated one from the Alexandria database"}, "values": {"curie_temperature_K": 37, "mean_field_temperature_K": 52, "curie_weiss_temperature_K": 52, "model_keeps_the_order": true, "magnon_bandwidth_meV": 34, "spin_wave_stiffness_meV_Å2": 51, "exchange_stiffness_pJ_per_m": 0.36, "mean_spins_with_what_they_induce_μB": {"Cr": 2.0}, "chief_couplings": [{"pair": "Cr–Cr", "distance_Å": 5.43, "neighbours": 2, "J_meV": -0.15}, {"pair": "Cr–Cr", "distance_Å": 5.45, "neighbours": 4, "J_meV": 2.34}, {"pair": "Cr–Cr", "distance_Å": 5.48, "neighbours": 4, "J_meV": 1.9}, {"pair": "Cr–Cr", "distance_Å": 5.57, "neighbours": 2, "J_meV": -0.9}, {"pair": "Cr–Cr", "distance_Å": 7.68, "neighbours": 2, "J_meV": -0.38}, {"pair": "Cr–Cr", "distance_Å": 7.77, "neighbours": 2, "J_meV": -0.32}]}, "ground_state": {"method": "r²SCAN+U", "program": "dft", "energy_above_hull_meV_per_atom": 42, "magnetic_order": "ferromagnetic"}, "notes_on_the_results": {"notes": ["They are fitted to E = −Σ J e·e over pairs of unit vectors, so a positive J favours parallel spins. There are 7 couplings, out to 9.4 Å, which take in those of longer bonds. Of the couplings, 1 is too small to tell from none, and taken as none. The fit has no separate term for one bond within that reach, at 7.77 Å, so its coupling is either missing or taken in by others. The fit misses the energies by 0.12 meV per spin, where those energies span 17 meV per spin.", "All of one atom's couplings add up to: Cr +13.5 meV.", "In the model this order is stable against every small turn, so no spiral, canting or other order lies lower.", "The magnons are from linear spin-wave theory without anisotropy. Their stiffness is the geometric mean of three principal values that run from 28 to 100 meV Å².", "The remaining notes are on the crystal's structure and ground state.", "In our tests on oxides of tetravalent or pentavalent Cr, so narrow a gap in r²SCAN with a U was typically a quarter of HSE06's. So it may be several times too narrow, though the only one that we could set against measurement was too wide."]}, "run_times": {"this_property": ["r²SCAN+U single point, 18 runs (spin-polarised): from 16 s (20 atoms, 90 k-points) to 74 s (40 atoms, 54 k-points) on 16 vCPUs (AMD EPYC), summing to 13 min.", "UppASD, classical Heisenberg Monte Carlo temperature scan with the model's ground state and spin waves (2 spins and 16 couplings per cell, supercells of some thousands of spins): 22 s on 16 vCPUs (AMD EPYC).", "Together these used 3.5 vCPU-hours."]}}